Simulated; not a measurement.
{"formula": "Sr2CaPtO6", "space_group": "P2_1/c", "property": "Raman spectrum", "method": {"name": "harmonic modes at Γ, from force constants by displacements in r²SCAN", "program": "The DFT code, with our own scripts for the modes and their symmetries", "known_error": "In our tests on 8 metals, half of 23 measured Raman lines were met within 2.1%, but three were 13 to 15% off."}, "notes": ["Only a few kinds of bond are examined in naming a mode's motion, so it may also stretch others.", "The lines' areas aren't calculated.", "Scattering by magnons is left out.", "The k-points can move a metal's low modes far: in our tests a denser mesh raised one by half in one metal, and made a large imaginary one real in another.", "The values leave out spin–orbit coupling.", "The remaining notes are on the crystal's structure and ground state.", "Without a U, r²SCAN can turn an insulating oxide or halide with moments into a metal.", "The magnetic orders were compared without spin–orbit coupling, which is strong on Pt, and can change which is lowest.", "r²SCAN can give a metal moments that are too large, or that the real one lacks, and can choose the wrong order."], "caution": "Some of these results are doubtful; see the notes after them.", "values": {"lines_allowed_by_symmetry": 24, "strongest_line_cm-1": null, "strongest_line_percent_of_area": null, "strongest_line_efficiency_1e-9_per_cm_per_sr": null, "total_efficiency_1e-9_per_cm_per_sr": null, "lines": [{"frequency_cm-1": 96, "symmetry": "Ag", "kinetic_energy_and_motion": "Sr 85%"}, {"frequency_cm-1": 101, "symmetry": "Bg", "kinetic_energy_and_motion": "Sr 90%"}, {"frequency_cm-1": 108, "symmetry": "Ag", "kinetic_energy_and_motion": "Sr 54%, O 46%"}, {"frequency_cm-1": 112, "symmetry": "Bg", "kinetic_energy_and_motion": "Sr 90%"}, {"frequency_cm-1": 124, "symmetry": "Ag", "kinetic_energy_and_motion": "Sr 93%"}, {"frequency_cm-1": 139, "symmetry": "Bg", "kinetic_energy_and_motion": "Sr 77%, O 23%"}, {"frequency_cm-1": 147, "symmetry": "Bg", "kinetic_energy_and_motion": "O 75%, Sr 25%; turns PtO₆ groups"}, {"frequency_cm-1": 159, "symmetry": "Bg", "kinetic_energy_and_motion": "O 95%; turns PtO₆ groups"}, {"frequency_cm-1": 165, "symmetry": "Ag", "kinetic_energy_and_motion": "Sr 52%, O 48%"}, {"frequency_cm-1": 191, "symmetry": "Ag", "kinetic_energy_and_motion": "O 92%; turns PtO₆ groups"}, {"frequency_cm-1": 233, "symmetry": "Bg", "kinetic_energy_and_motion": "O 90%; turns PtO₆ groups"}, {"frequency_cm-1": 233, "symmetry": "Ag", "kinetic_energy_and_motion": "O 93%; turns PtO₆ groups"}, {"frequency_cm-1": 327, "symmetry": "Ag", "kinetic_energy_and_motion": "O 99%; bends PtO₆ groups"}, {"frequency_cm-1": 343, "symmetry": "Bg", "kinetic_energy_and_motion": "O 99%; bends PtO₆ groups"}, {"frequency_cm-1": 374, "symmetry": "Bg", "kinetic_energy_and_motion": "O 99%; bends PtO₆ groups"}, {"frequency_cm-1": 378, "symmetry": "Ag", "kinetic_energy_and_motion": "O 100%; bends PtO₆ groups"}, {"frequency_cm-1": 381, "symmetry": "Ag", "kinetic_energy_and_motion": "O 100%; bends PtO₆ groups"}, {"frequency_cm-1": 406, "symmetry": "Bg", "kinetic_energy_and_motion": "O 100%; bends PtO₆ groups"}, {"frequency_cm-1": 479, "symmetry": "Ag", "kinetic_energy_and_motion": "O 100%; stretches Pt–O antisymmetrically"}, {"frequency_cm-1": 536, "symmetry": "Ag", "kinetic_energy_and_motion": "O 100%; stretches Pt–O antisymmetrically"}, {"frequency_cm-1": 544, "symmetry": "Bg", "kinetic_energy_and_motion": "O 100%; stretches Pt–O antisymmetrically"}, {"frequency_cm-1": 581, "symmetry": "Bg", "kinetic_energy_and_motion": "O 100%; stretches Pt–O"}, {"frequency_cm-1": 657, "symmetry": "Bg", "kinetic_energy_and_motion": "O 100%; stretches Pt–O"}, {"frequency_cm-1": 708, "symmetry": "Ag", "kinetic_energy_and_motion": "O 100%; stretches Pt–O symmetrically"}], "optical_modes_by_where_symmetry_allows_them": {"Raman": "12Ag + 12Bg", "infrared": "17Au + 16Bu"}}, "structure": {"cell": {"a": 5.76, "b": 5.857, "c": 9.974, "beta": 124.85}, "sites": [["Sr", "4e", 0.2597, 0.0439, 0.75], ["Ca", "2a", 0, 0, 0], ["Pt", "2d", 0.5, 0, 0.5], ["O", "4e", 0.1921, 0.0215, 0.2696], ["O", "4e", 0.2682, 0.6917, 0.0391], ["O", "4e", 0.3558, 0.229, 0.0436]], "relaxed_in": "r²SCAN", "starting_structure": "a calculated one from the Alexandria database"}, "ground_state": {"method": "r²SCAN", "program": "dft", "energy_above_hull_meV_per_atom": 26, "magnetic_order": "ferromagnetic"}, "notes_on_the_results": {"notes": ["In r²SCAN the crystal has no gap, so any laser would be in resonance.", "A separate calculation of its harmonic spectrum, by frozen waves, found no imaginary mode at its own wavevectors.", "The remaining notes are on the crystal's structure and ground state.", "Spin–orbit coupling takes the ground state's density of states at the Fermi level from 0.38 to 0.26 per eV per atom.", "By the formula's charges, its Pt has four 5d electrons, and in an octahedron spin–orbit coupling usually leaves such an ion with no moment (J = 0). So the real crystal may well have no moments on Pt, and no order of them. In our tests K₂OsBr₆ and Ba₂YIrO₆ kept their moments even with the coupling, though both are really non-magnetic (Warzanowski et al., doi:10.1103/PhysRevB.108.125120, 2023; and Hammerath et al., arXiv:1707.06027, 2017)."]}, "run_times": {"this_property": ["r²SCAN finite-difference Γ-point phonons with their ground state (20 atoms, 336 k-points, spin-polarised): 2.4 h on 16 vCPUs (Intel Xeon)."]}}